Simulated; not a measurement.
{"formula": "YBiPdSe3", "space_group": "Cmcm", "property": "electric field gradients and quadrupole couplings", "method": {"name": "r²SCAN+rVV10", "program": "dft", "known_error": "In our tests on 74 crystals, 83 quadrupole couplings of various elements lay typically 10% from the measured ones, and within 25% four times in five, though small ones can be far off."}, "notes": ["The gradients are for atoms at rest. Vzz is the tensor's principal value of largest size. A coupling is the size of eQVzz/h, for the isotope's tabulated quadrupole moment Q (Stone, IAEA, INDC(NDS)-0833, 2021, and for Bi arXiv:2503.19488). A site's number counts its element's sites in the structure's order. The gradients are calculated with harder PAW data than usual, which can change the gradients at elements other than Bi by about a tenth.", "Spin–orbit coupling is left out, which can move the gradients at and beside Bi. In our tests it moved some heavy elements' by next to nothing, and Bi's in Bi₂Se₃ by over half."], "caution": "Some of these results are doubtful; see the notes after them.", "values": {"sites": {"Y": {"Vzz_1e21_V_per_m2": -3.1, "asymmetry": 0.84}, "Bi": {"Vzz_1e21_V_per_m2": 54.7, "asymmetry": 0.98, "isotope": "209Bi", "quadrupole_coupling_size_MHz": 558, "highest_NQR_line_MHz": 85.4}, "Pd": {"Vzz_1e21_V_per_m2": null}, "Se1": {"Vzz_1e21_V_per_m2": -14.4, "asymmetry": 0.76}, "Se2": {"Vzz_1e21_V_per_m2": 23.1, "asymmetry": 0.3}}}, "structure": {"cell": {"a": 3.961, "b": 13.757, "c": 10.749}, "sites": [["Y", "4a", 0, 0, 0], ["Bi", "4c", 0, 0.1967, 0.25], ["Pd", "4c", 0, 0.5546, 0.25], ["Se", "4c", 0, 0.9256, 0.25], ["Se", "8f", 0, 0.3527, 0.5429]], "relaxed_in": "r²SCAN+rVV10", "starting_structure": "a calculated one from the Open Quantum Materials Database"}, "ground_state": {"method": "r²SCAN+rVV10", "program": "dft", "energy_above_hull_meV_per_atom": 105, "magnetic_order": "none"}, "notes_on_the_results": {"notes": ["In 10²¹ V/m², Vzz comes out as +5.04 (asymmetry 0.36) at Pd. That isn't given as a value, since it's what is left of large parts that cancel, on which our codes have disagreed.", "By Löwdin's projections, Bi's p orbital along the axis of Vzz holds 0.70 electrons, and the two across it 0.89 each on average. These counts move charge from anions to cations, so they compare only between sites with like neighbours, and to about 0.03 electron. In our tests an imbalance of under 0.2 electron followed the gradient poorly.", "At Y, Se1 and Se2, a coarser mesh of k-points may change the gradient by up to a quarter, or by 0.04 × 10²¹ V/m² where it is small.", "Where the asymmetry is near 1, Vzz's sign and axis say little.", "The remaining notes are on the crystal's structure and ground state.", "The ground state's bands, in r²SCAN+rVV10, touch or overlap only slightly, and that functional can close a real gap.", "Spin–orbit coupling takes the ground state's density of states at the Fermi level from 0.04 to 0.08 per eV per atom."]}, "run_times": {"this_property": ["r²SCAN+rVV10 single point with electric field gradients, 2 runs (12 atoms, 800 eV cutoff): 55 s (324 k-points) and 60 s (648 k-points) on 16 vCPUs (Intel Xeon).", "r²SCAN+rVV10 single point (12 atoms, 324 k-points): 25 s on 16 vCPUs (Intel Xeon).", "Together these used 37 vCPU-minutes."]}}